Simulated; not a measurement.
{"formula": "Hf3Ru4Zn", "space_group": "P4/mmm", "property": "Mössbauer parameters", "of": {"nucleus": "99Ru"}, "method": {"name": "r²SCAN", "program": "dft", "known_error": "In our tests its isomer shifts missed 11 measured ones by 0.06 mm/s on average, of a range of 1.9."}, "notes": ["The parameters are for atoms at rest. Velocities are for the γ ray of 89.4 keV. The coupling is eQVzz, for the excited level's tabulated quadrupole moment Q of +231 mb (Stone, IAEA, INDC(NDS)-0833, 2021). A site's number counts its element's sites in the structure's order.", "The isomer shift is against Ru metal, from the density at the nucleus by a straight line that is fitted to the measured shifts of 11 sites. Four of those are complex ions, which we calculated in salts of our own choice. We haven't compared this nucleus's calculated couplings with measured ones.", "Spin–orbit coupling is left out, which can move the gradients at and beside Hf. In our tests it moved some heavy elements' by next to nothing, and Bi's in Bi₂Se₃ by over half."], "structure": {"cell": {"a": 3.21, "c": 12.399}, "sites": [["Hf", "1a", 0, 0, 0], ["Hf", "2g", 0, 0, 0.2644], ["Ru", "2h", 0.5, 0.5, 0.1286], ["Ru", "2h", 0.5, 0.5, 0.3864], ["Zn", "1b", 0, 0, 0.5]], "relaxed_in": "r²SCAN", "starting_structure": "a calculated one from the Alexandria database"}, "values": {"sites": {"Ru1": {"isomer_shift_mm_per_s": -0.09, "quadrupole_coupling_mm_per_s": 0.09, "Vzz_1e21_V_per_m2": 1.18, "asymmetry": 0, "Vzz_axis": "along c"}, "Ru2": {"isomer_shift_mm_per_s": -0.34, "quadrupole_coupling_mm_per_s": -0.25, "Vzz_1e21_V_per_m2": -3.29, "asymmetry": 0, "Vzz_axis": "along c (towards a neighbouring Ru)"}}, "mean_isomer_shift_mm_per_s": -0.21}, "ground_state": {"method": "r²SCAN", "program": "dft", "energy_above_hull_meV_per_atom": 20, "magnetic_order": "none"}, "notes_on_the_results": {"notes": ["At Ru1, a coarser mesh of k-points changes the quadrupole coupling by 0.01 mm/s.", "At Ru2, a coarser mesh of k-points changes the quadrupole coupling by 0.02 mm/s.", "By Löwdin's projections, Ru1's d orbitals hold 7.44 electrons, and dxy + dx²−y² − (dxz + dyz)/2 − dz² is 0.00, with z along the axis of Vzz; Ru2's d orbitals hold 7.60 electrons, and dxy + dx²−y² − (dxz + dyz)/2 − dz² is −0.06, with z along the axis of Vzz. These counts move charge from anions to cations, so they compare only between sites with like neighbours, and to about 0.03 electron. A positive imbalance makes Vzz more positive, but uneven p orbitals, which aren't counted, often outweigh it."]}, "run_times": {"this_property": ["r²SCAN single point with electric field gradients (8 atoms, 3,240 k-points): 20 s on 16 vCPUs (AMD EPYC).", "r²SCAN single point with electric field gradients (8 atoms, 1,452 k-points): 38 s on 4 vCPUs (AMD EPYC).", "r²SCAN single point (8 atoms, 676 k-points): 30 s on 4 vCPUs (AMD EPYC).", "Together these used 9.9 vCPU-minutes."]}}